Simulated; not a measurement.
{"formula": "ZrTaRu", "space_group": "Cmcm", "property": "plasma frequency and Fermi velocity", "method": {"name": "r²SCAN", "program": "The DFT code and BoltzTraP2 26.3.1", "known_error": "In our tests on 28 metals, its plasma frequencies missed the measured ones by 13% in the median and were mostly too high, most of all in the magnets Fe and FeSn, at 1.7 and 2.6 times the measured."}, "notes": ["BoltzTraP2 interpolated the bands from 330 irreducible k-points. The sums over the Fermi surface are at 300 K, without spin–orbit coupling. The plasma frequency is Drude's, unscreened. All electrons are taken to have one mean free path λ, which isn't calculated. Correlations that make electrons heavier are left out."], "values": {"plasma_frequency_eV": 4.53, "rms_fermi_velocity_1e5_m_per_s": 5.91, "resistivity_times_mean_free_path_1e-16_ohm_m2": 14.8, "lowest_plasma_frequency_eV": 3.1, "highest_plasma_frequency_eV": 5.36, "resistivity_times_mean_free_path_along_best_axis_1e-16_ohm_m2": 10.9, "resistivity_times_mean_free_path_along_worst_axis_1e-16_ohm_m2": 29.5}, "structure": {"cell": {"a": 3.252, "b": 14.212, "c": 4.568}, "sites": [["Zr", "4c", 0, 0.081, 0.25], ["Ta", "4c", 0, 0.7582, 0.25], ["Ru", "4c", 0, 0.4143, 0.25]], "relaxed_in": "r²SCAN", "starting_structure": "a calculated one from the Alexandria database"}, "ground_state": {"method": "r²SCAN", "program": "dft", "energy_above_hull_meV_per_atom": 26, "magnetic_order": "none"}, "notes_on_the_results": {"notes": ["The plasma frequency is 5.36 eV along c, 4.82 along a and 3.10 along b, with a root mean square of 4.53. On their own k-mesh, these sums have 0.40 states per eV and atom at the Fermi level.", "The resistivity times λ is 10.9 × 10⁻¹⁶ Ω m² along c, 12.8 along a and 29.5 along b, with a harmonic mean of 14.8."]}, "run_times": {"this_property": ["r²SCAN single point with band energies (6 atoms, 450 k-points, bands at 144 k-points): 15 s on 4 vCPUs (AMD EPYC).", "r²SCAN single point with band energies, 2 runs (6 atoms, 450 k-points): 7 s (bands at 330 k-points) and 10 s (bands at 320 k-points) on 16 vCPUs (AMD EPYC).", "BoltzTraP2, band interpolation and Boltzmann transport, 2 runs (6 atoms, 5 bands): 7 s (144 irreducible k-points) and 10 s (330 irreducible k-points) on 4 vCPUs (AMD EPYC).", "Together these used 6.7 vCPU-minutes."]}}